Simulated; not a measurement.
{"material": "amorphous SiO₂/largely crystalline HfO₂ with an oxide layer of 75% Zr and 25% Ga", "family": "dipole layers between amorphous silica and largely crystalline hafnia", "design": {"dopant": "Ga", "codopant": "Zr", "share": 75}, "added_cations_1e14_per_cm2": {"Ga": 1.81, "Zr": 5.44}, "method": "Learned potentials made this structure. NEP89 quenched the two films, and PET-MAD relaxed them, and then, with every mass set to 25 u, melted the middle of the stack at 5000 K, held it at 3200 K for 4.5 ps, cooled it to 1400 K in 9 ps and then to 100 K, and relaxed it. r²SCAN at 500 eV (PAW, Γ point, dipole correction) then relaxed it for up to 12 steps, towards 0.12 eV/Å. Atoms tagged 0 stayed where the potentials put them, and those tagged 2 moved as one body. The undoped stacks' and crystalline oxides' values were calculated beforehand in the DFT code, with the same PAW files. A threshold shift is the vacuum step of a blank, which is the same stack with a layer of HfO₂, less this stack's.", "check_against_measurements": "This method missed its check: for six elements, differences between mean shifts were 0.32 V off, where 0.25 was allowed and predicting no change gives 0.44. That supports a large change's direction, and not its size. The other quantities are unchecked. No measured shift was compared for Ga. No measured shift was compared for Zr.", "limits": "There is no silicon channel, gate metal or fixed charge, and the layer was put at the interface by hand. The potentials have no explicit long-range electrostatics. PET-MAD's energies favour large dipoles more than r²SCAN's do, so it probably exaggerates differences between layers. The slab's free faces can set its gap. The melt's height is fixed by an assumed volume for each oxide, which the added thickness mostly repeats.", "note": "This is one small glass. Its step scatters from glass to glass by 0.6 to 1.2 V, depending on the layer, so only the mean of many is a prediction. A state's shares are as the DFT code divides it among the atoms, and another division would give other shares.", "zero_of_the_shifts": "The blank only adds HfO₂ to HfO₂, which should shift nothing, yet its vacuum step lies 0.26 ± 0.05 V from that of the stack with no layer, for an unknown cause. So the zero of these shifts is unsure by about that much, and those from the blank were mostly more negative than the measured ones. This layer's mean shift is negative from the blank and positive from the stack with no layer, so the calculation doesn't show which way it moves a threshold.", "threshold_shift_of_all_cells_V": {"mean": -0.152, "standard_error": 0.068, "cells": 128, "mean_from_the_stack_with_no_layer": 0.113}, "r2SCAN": {"vacuum_step_hafnia_less_silica_eV": -1.884, "slab_gap_eV": 3.926, "highest_filled_state_shares": {"O": 0.96, "Si": 0.01, "Hf": 0.01, "Zr": 0.0, "Ga": 0.01}, "lowest_empty_state_shares": {"O": 0.35, "Si": 0.0, "Hf": 0.27, "Zr": 0.37, "Ga": 0.01}, "threshold_shift_V": 0.292, "largest_force_left_eV_per_angstrom": 0.111, "dopants": {"Ga": {"effective_coordination_number": 3.86, "oxygen_bond_angstrom": 1.848, "share_of_its_oxygens_on_Si": 0.62, "share_of_its_oxygens_on_Hf": 0.5}, "Zr": {"effective_coordination_number": 4.97, "oxygen_bond_angstrom": 2.061, "share_of_its_oxygens_on_Si": 0.28, "share_of_its_oxygens_on_Hf": 0.6}}, "Si_O_Si_bridges": 41, "oxygens_on_one_Si": 14, "O_O_bonds": 0}, "structure_from_the_learned_potentials": {"cell_angstrom": [10.5, 10.5, 29.0], "elements": "O O O Si O O Si O O Si Si Si O O Si Si O Si O Si O Si Si Si O O Si O Si O O O Si Si O O Si O O Si O O Si O O O O O O O O O O Si O Si Si O O Si O O O O O O O O Si O O O O O O O Hf Hf Hf Hf Hf Hf O Hf O Hf O O O O Hf O Hf O O O Hf O O Hf O O O O O O Hf Hf O O O O Hf Hf O O O O O O O O O O Hf O O O O O Hf Hf Hf Hf O Hf O Hf O O O O O Hf Zr Ga O O Zr Ga Zr Zr O O O Zr O O O Zr O O O O O O O", "tags": "10010000100000111011110111110010001010000100001011110011000110000111010121122221211111121222112222112211111121212121211121222121221122221212122111111111111111111111111", "positions_angstrom": [[1.725, 1.881, 14.649], [1.394, 6.51, 7.421], [8.62, 4.161, 5.164], [0.484, 6.714, 10.954], [8.257, 10.079, 8.703], [5.277, 7.773, 5.635], [3.845, 8.242, 6.203], [9.301, 0.424, 6.602], [5.242, 8.329, 10.2], [4.896, 7.31, 8.914], [1.675, 0.043, 8.789], [8.517, 4.153, 8.292], [9.757, 8.275, 7.335], [2.667, 0.768, 7.752], [8.558, 10.038, 10.286], [7.145, 4.346, 10.671], [6.276, 5.47, 11.348], [6.628, 7.547, 6.489], [4.138, 6.021, 9.477], [2.391, 0.969, 13.464], [4.211, 1.854, 9.966], [2.856, 8.322, 15.821], [4.367, 3.67, 6.206], [6.184, 8.812, 11.454], [10.053, 9.937, 10.84], [9.859, 5.937, 11.844], [9.341, 4.758, 12.834], [1.089, 8.06, 11.645], [2.022, 5.938, 6.038], [6.277, 7.185, 8.056], [7.714, 8.809, 10.942], [3.202, 4.806, 6.072], [3.911, 0.792, 6.742], [8.727, 9.536, 7.253], [6.384, 3.104, 9.803], [3.847, 7.892, 7.807], [1.021, 9.673, 11.46], [3.892, 2.138, 5.784], [4.679, 3.568, 7.796], [0.535, 7.675, 8.142], [0.061, 2.708, 6.332], [8.192, 3.746, 11.92], [7.195, 4.681, 5.834], [7.486, 8.92, 6.422], [1.434, 8.998, 8.385], [0.747, 5.16, 5.322], [1.339, 10.378, 12.876], [3.81, 9.864, 5.961], [10.371, 7.147, 9.519], [7.978, 0.96, 10.704], [5.96, 10.276, 12.241], [2.744, 1.946, 12.226], [7.202, 4.192, 7.372], [10.064, 4.243, 5.983], [8.424, 5.294, 14.059], [3.281, 5.627, 10.821], [5.148, 2.332, 8.724], [7.341, 6.294, 5.773], [0.371, 0.977, 8.588], [3.975, 2.589, 11.425], [2.036, 10.377, 10.366], [2.702, 7.331, 5.449], [9.688, 4.899, 7.435], [8.979, 2.593, 8.408], [5.714, 4.137, 5.356], [1.689, 5.713, 10.585], [3.595, 4.085, 11.066], [8.252, 4.932, 9.651], [9.943, 1.676, 7.457], [3.686, 6.542, 12.058], [5.21, 1.019, 7.738], [3.761, 0.302, 14.024], [9.956, 0.789, 23.836], [9.7, 0.322, 16.209], [1.292, 1.038, 18.245], [1.207, 3.182, 21.82], [2.959, 4.6, 22.302], [1.207, 1.937, 23.408], [8.212, 7.182, 23.411], [4.669, 2.897, 19.657], [6.459, 4.601, 22.301], [8.212, 2.868, 19.645], [9.98, 9.581, 20.145], [8.221, 8.184, 19.722], [9.862, 7.007, 20.159], [0.989, 8.193, 19.74], [10.173, 5.882, 16.543], [8.218, 8.431, 21.829], [5.285, 2.551, 12.377], [1.208, 5.71, 22.021], [9.96, 9.846, 22.314], [1.21, 8.432, 21.828], [1.233, 2.699, 19.649], [1.426, 8.222, 15.012], [9.963, 8.478, 23.791], [2.958, 8.48, 23.784], [8.208, 1.935, 23.406], [2.956, 3.232, 23.776], [8.262, 4.26, 18.16], [5.326, 9.675, 14.239], [9.957, 3.231, 23.782], [4.707, 0.462, 22.018], [8.219, 6.682, 18.306], [8.227, 1.382, 13.693], [6.404, 5.597, 16.523], [2.994, 4.259, 19.988], [2.867, 5.275, 18.02], [6.396, 5.647, 18.613], [4.71, 5.714, 22.013], [1.096, 3.981, 18.072], [6.456, 3.231, 23.772], [3.035, 1.683, 19.941], [2.956, 9.848, 22.31], [4.823, 8.223, 19.754], [2.963, 6.037, 23.83], [4.437, 6.55, 18.744], [8.21, 0.458, 22.022], [9.885, 1.739, 19.684], [2.897, 4.294, 16.09], [2.876, 9.247, 19.913], [2.958, 0.792, 23.832], [8.068, 1.535, 17.901], [1.206, 0.46, 22.023], [4.705, 3.188, 21.818], [6.458, 9.849, 22.31], [2.809, 9.704, 16.673], [6.46, 6.038, 23.829], [9.946, 4.218, 20.198], [8.214, 3.182, 21.82], [8.211, 5.711, 22.018], [9.866, 0.193, 18.15], [3.162, 0.212, 18.304], [4.706, 1.937, 23.402], [4.711, 7.184, 23.408], [9.959, 6.036, 23.834], [9.96, 4.597, 22.306], [6.46, 9.605, 20.211], [1.21, 7.183, 23.412], [4.791, 4.181, 18.004], [6.461, 8.48, 23.782], [1.424, 6.38, 19.001], [4.709, 8.436, 21.826], [6.456, 0.791, 23.83], [9.984, 5.553, 18.701], [8.256, 4.769, 15.972], [0.588, 7.486, 16.433], [6.87, 3.17, 15.695], [6.462, 1.777, 19.899], [0.978, 3.536, 15.295], [5.31, 6.187, 12.749], [7.09, 1.726, 12.202], [8.166, 1.388, 15.654], [6.434, 4.305, 20.138], [6.499, 7.1, 20.053], [4.714, 1.494, 18.014], [5.087, 4.182, 15.793], [2.561, 7.008, 16.82], [8.093, 9.519, 18.231], [5.956, 7.955, 12.855], [6.457, 0.296, 18.458], [0.17, 4.101, 13.534], [0.296, 8.677, 17.868], [5.13, 5.104, 14.167], [9.576, 3.16, 15.872], [4.267, 8.215, 15.05], [4.92, 9.427, 18.206], [6.499, 0.063, 15.594]]}, "structure_after_r2SCAN": {"cell_angstrom": [10.5, 10.5, 29.0], "elements": "O O O Si O O Si O O Si Si Si O O Si Si O Si O Si O Si Si Si O O Si O Si O O O Si Si O O Si O O Si O O Si O O O O O O O O O O Si O Si Si O O Si O O O O O O O O Si O O O O O O O Hf Hf Hf Hf Hf Hf O Hf O Hf O O O O Hf O Hf O O O Hf O O Hf O O O O O O Hf Hf O O O O Hf Hf O O O O O O O O O O Hf O O O O O Hf Hf Hf Hf O Hf O Hf O O O O O Hf Zr Ga O O Zr Ga Zr Zr O O O Zr O O O Zr O O O O O O O", "tags": "10010000100000111011110111110010001010000100001011110011000110000111010121122221211111121222112222112211111121212121211121222121221122221212122111111111111111111111111", "positions_angstrom": [[1.469, 1.624, 14.586], [1.394, 6.51, 7.421], [8.62, 4.161, 5.164], [0.389, 6.623, 10.887], [8.257, 10.079, 8.703], [5.277, 7.773, 5.635], [3.845, 8.242, 6.203], [9.301, 0.424, 6.602], [5.189, 8.304, 10.186], [4.896, 7.31, 8.914], [1.675, 0.043, 8.789], [8.517, 4.153, 8.292], [9.757, 8.275, 7.335], [2.667, 0.768, 7.752], [8.472, 10.035, 10.291], [7.074, 4.275, 10.63], [6.199, 5.388, 11.312], [6.628, 7.547, 6.489], [4.121, 5.993, 9.428], [2.263, 0.839, 13.416], [4.153, 1.843, 9.94], [2.538, 7.78, 15.43], [4.367, 3.67, 6.206], [6.117, 8.754, 11.438], [9.966, 9.977, 10.855], [9.778, 5.824, 11.782], [9.19, 4.642, 12.73], [0.97, 7.979, 11.561], [2.022, 5.938, 6.038], [6.277, 7.185, 8.056], [7.65, 8.798, 10.957], [3.202, 4.806, 6.072], [3.911, 0.792, 6.742], [8.727, 9.536, 7.253], [6.333, 3.048, 9.773], [3.847, 7.892, 7.807], [0.933, 9.588, 11.406], [3.892, 2.138, 5.784], [4.679, 3.568, 7.796], [0.535, 7.675, 8.142], [0.061, 2.708, 6.332], [8.074, 3.605, 11.858], [7.195, 4.681, 5.834], [7.486, 8.92, 6.422], [1.434, 8.998, 8.385], [0.747, 5.16, 5.322], [1.293, 10.182, 12.854], [3.81, 9.864, 5.961], [10.294, 7.106, 9.465], [7.765, 0.923, 10.652], [5.707, 10.171, 12.184], [2.593, 1.869, 12.201], [7.202, 4.192, 7.372], [10.064, 4.243, 5.983], [8.198, 5.174, 13.908], [3.196, 5.589, 10.722], [5.148, 2.332, 8.724], [7.341, 6.294, 5.773], [0.371, 0.977, 8.588], [3.823, 2.537, 11.397], [1.981, 10.332, 10.372], [2.702, 7.331, 5.449], [9.688, 4.899, 7.435], [8.979, 2.593, 8.408], [5.714, 4.137, 5.356], [1.603, 5.648, 10.476], [3.483, 4.047, 11.043], [8.204, 4.897, 9.659], [9.943, 1.676, 7.457], [3.571, 6.544, 11.94], [5.21, 1.019, 7.738], [3.652, 0.249, 14.023], [9.563, -0.037, 23.438], [9.432, -0.226, 15.888], [0.903, 0.306, 17.938], [0.814, 2.356, 21.422], [2.567, 3.773, 21.903], [0.814, 1.111, 23.01], [7.82, 6.355, 23.013], [4.301, 2.119, 19.237], [6.066, 3.774, 21.902], [7.813, 2.097, 19.275], [9.586, 8.795, 19.766], [7.853, 7.438, 19.281], [9.479, 6.241, 19.742], [0.621, 7.445, 19.356], [10.0, 5.185, 16.205], [7.825, 7.605, 21.43], [5.091, 2.468, 12.411], [0.816, 4.884, 21.623], [9.567, 9.019, 21.916], [0.818, 7.605, 21.43], [0.856, 1.947, 19.253], [1.145, 7.498, 14.599], [9.57, 7.652, 23.392], [2.565, 7.654, 23.386], [7.815, 1.108, 23.008], [2.564, 2.406, 23.378], [7.839, 3.548, 17.832], [5.073, 9.427, 14.133], [9.564, 2.404, 23.383], [4.315, -0.365, 21.619], [7.905, 5.941, 17.787], [7.926, 0.708, 13.502], [6.002, 5.016, 16.213], [2.604, 3.497, 19.585], [2.58, 4.628, 17.698], [6.041, 4.86, 18.264], [4.317, 4.888, 21.615], [0.745, 3.237, 17.617], [6.063, 2.405, 23.374], [2.655, 0.934, 19.58], [2.564, 9.022, 21.912], [4.48, 7.501, 19.361], [2.57, 5.211, 23.431], [4.092, 5.787, 18.445], [7.818, -0.368, 21.624], [9.504, 0.978, 19.36], [2.615, 3.901, 15.771], [2.503, 8.478, 19.547], [2.565, -0.035, 23.434], [7.74, 0.846, 17.574], [0.813, -0.367, 21.625], [4.313, 2.361, 21.419], [6.065, 9.022, 21.911], [2.35, 9.185, 16.223], [6.067, 5.211, 23.43], [9.604, 3.442, 19.795], [7.821, 2.356, 21.422], [7.818, 4.884, 21.619], [9.495, -0.523, 17.808], [2.769, -0.52, 17.944], [4.314, 1.111, 23.004], [4.318, 6.358, 23.009], [9.566, 5.209, 23.435], [9.567, 3.771, 21.907], [6.087, 8.82, 19.779], [0.817, 6.356, 23.014], [4.475, 3.436, 17.601], [6.068, 7.653, 23.383], [1.067, 5.645, 18.626], [4.316, 7.61, 21.427], [6.063, -0.035, 23.432], [9.642, 4.8, 18.33], [7.885, 4.357, 15.682], [0.364, 6.825, 16.088], [6.586, 2.744, 15.126], [6.064, 0.991, 19.44], [0.634, 3.238, 15.233], [5.167, 6.118, 12.656], [6.884, 1.605, 12.186], [7.976, 0.972, 15.435], [6.039, 3.503, 19.778], [6.173, 6.332, 19.628], [4.285, 0.755, 17.622], [4.743, 3.673, 15.304], [2.312, 6.526, 16.543], [7.736, 8.79, 17.81], [5.917, 7.84, 12.806], [6.068, -0.446, 17.906], [-0.078, 3.874, 13.446], [-0.058, 7.98, 17.5], [4.807, 4.892, 13.913], [9.173, 2.699, 15.608], [3.961, 7.876, 14.669], [4.499, 8.677, 17.782], [6.188, -0.384, 15.644]]}, "run_times": ["melt and quench of 2 cells with the learned potential PET-MAD, 64 runs (167 atoms): 3,161 to 8,061 s each on 4 vCPUs (AMD EPYC).", "r²SCAN relaxation, 128 runs (167 atoms): 102 to 1,540 s each on 16 vCPUs (AMD EPYC, Intel Xeon).", "HSE06 single point, 4 runs (167 atoms): 429 to 644 s each on 16 vCPUs (AMD EPYC)."]}